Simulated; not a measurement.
{"formula": "SbI3", "space_group": "R-3", "property": "relaxed structure and ground state", "method": {"name": "PBE", "program": "dft", "in_general": "The crystal is relaxed with density functional theory in a plane-wave PAW code, using PBE, a GGA functional, with spin. DFT starts from a learned potential's guess (PET-MAD or PET-OMat) where that lies near the starting structure, and from the starting structure too where the guess goes far. A few collinear magnetic orders are tried wherever a moment survives, and the relaxation keeps the starting symmetry unless such an order lowers it. All this is at 0 K, for perfectly ordered crystals, without zero-point energy, spin–orbit coupling, a Hubbard U or long-range dispersion forces.", "caveats": ["Spin–orbit coupling, which is left out, may narrow this gap. In our tests on 207 iodides, pooled over methods from PBE and r²SCAN to hybrids and G₀W₀, it took 0.2 eV off the gap in the median, and up to 0.5."]}, "structure": {"cell": {"a": 7.675, "c": 23.178}, "sites": [["Sb", "6c", 0, 0, 0.1671], ["I", "18f", 0.0209, 0.3343, 0.9105]], "relaxed_in": "PBE", "starting_structure": "a measured one from the Crystallography Open Database", "before_relaxation": {"space_group": "R-3", "cell": {"a": 7.48, "c": 20.9}, "sites": [["Sb", "6c", 0, 0, 0.182], ["I", "18f", 0.002, 0.3415, 0.9195]]}}, "values": {"volume_Å3_per_atom": 49.27, "density_g_per_cm3": 4.23, "formation_energy_eV_per_atom": -0.364, "band_gap_eV": 2.15, "least_direct_gap_eV": 2.22, "magnetic_order": "none"}, "measured": ["Measured at an unlisted temperature: a = 7.480 Å and c = 20.900 Å (Zeitschrift für Kristallographie 123, 67, 1966; COD 8104286). The relaxed volume is 16.8% larger. In the measured cell, the relaxed fractional coordinates put every atom within 0.32 Å of its measured place."], "notes_on_the_results": {"notes": ["Relaxed SbI₃: space group R-3, 8 atoms in the primitive cell, 49.27 Å³ per atom, 4.23 g/cm³", "Neighbours: Sb has 6 I (3 at 3.05 and 3 at 3.07 Å) [SbI₆ octahedron, angles 87 to 94°]. I has 2 Sb at 3.05 and 3.07 Å (93° apart).", "The strongest bonds, judged by their lengths, form layers, and the shortest contact between those is I–I at 4.84 Å.", "DFT ends in this structure both from the starting structure and from a learned potential's guess.", "Formation energy: −0.364 eV per atom, from rhombohedral Sb (space group R-3m) and solid I₂ (space group Cmce).", "Magnetism: no moments survive from a start with parallel spins.", "Band gap (PBE): 2.15 eV, indirect, from a point near k = (0.16, 0.06, 1.37) to the zone-boundary point k = (0, 0, 1.5). At their nearest, the two edges' k-points lie 0.19 Å⁻¹ apart. The least direct gap is 2.22 eV, at the zone-boundary point k = (0, 0, 1.5). Spin–orbit coupling, which is left out, may narrow this gap. In our tests on 207 iodides, pooled over methods from PBE and r²SCAN to hybrids and G₀W₀, it took 0.2 eV off the gap in the median, and up to 0.5. Here k is in the reciprocal axes of the conventional cell."]}, "run_times": {"this_calculation": ["PBE single point, 2 runs (8 atoms, 3×3×3 k-mesh, spin-polarised): 8 to 9 s each on 4 vCPUs (AMD EPYC).", "PBE relaxation, 5 runs (8 atoms): from 12 s (25 k-points, 3 steps) to 56 s (3×3×3 k-mesh, 16 steps) on 4 vCPUs, summing to 2.4 min.", "PBE single point with band energies, 3 runs (8 atoms, 25 k-points): from 10 s (bands at 18 k-points) to 23 s (bands at 51 k-points) on 4 vCPUs (Intel Xeon), summing to 46 s.", "Together these used 14 vCPU-minutes."]}}